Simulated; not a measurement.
{"formula": "KHF2", "space_group": "I4/mcm", "property": "point defect", "of": {"defect": "Ag on K's site"}, "method": {"name": "r²SCAN supercell at one k-point, searched from several starting structures in PBEsol, corrected for its size, and set against HSE06's band edges", "program": "VASP 6.6.1, with our DFT code for the band edges and the permittivity, and pydefect 0.10.1 for the correction", "known_error": "Twenty-nine levels of Ti to Cu, nearly all in tetrahedral semiconductors, were 0.2 eV from measured ones on average, but both in gaps of over 3.5 eV were 0.8 too high; formation energies were 0.5 eV off for Schottky and Frenkel pairs, nearly all in halides, and a like calculation of neutral oxygen vacancies was 0.8 eV off; those tests had no 4d or 5d guest."}, "notes": ["Charges from +4 to −2 were calculated, in a supercell of 64 atoms whose images lie 10.4 Å apart. There, at one mean-value k-point, away from Γ, VASP relaxed 23 defect structures with PBEsol, and then, with r²SCAN, the best at each charge that the defect held. A relaxation stops, often at its first step in the second functional, once it is predicted to gain under 4 meV more in the first or 8 meV in the second, and that gain is counted. One that runs out of steps may have up to 50 meV left. The size correction (after Kumagai and Oba) uses a static permittivity of 4.5 to 6.9 by axis.", "Each charge's spin was chosen at a k-point that splits degenerate levels, and in PBEsol unless another came close there, so a higher one may be the true one. An electron that might trap itself beside it wasn't sought. Only the nearest neighbours are listed, so longer bonds may be left out.", "The remaining notes are on the crystal's structure and ground state.", "The gap of a halide in r²SCAN is typically 25 to 35% too narrow, by our tests."], "caution": "Some of these results are doubtful; see the notes after them.", "structure": {"cell": {"a": 5.615, "c": 6.731}, "sites": [["K", "4a", 0, 0, 0.25], ["H", "4d", 0, 0.5, 0], ["F", "8h", 0.1434, 0.6434, 0]], "relaxed_in": "r²SCAN", "starting_structure": "a measured one from the Crystallography Open Database"}, "values": {"stable_charges": null, "transition_levels": null, "formation_energy_with_fermi_level_at_valence_band_top_eV": null, "formation_energy_with_fermi_level_in_mid_gap_eV": null}, "ground_state": {"method": "r²SCAN", "program": "our DFT code", "energy_above_hull_meV_per_atom": 0, "magnetic_order": "none"}, "notes_on_the_results": {"notes": ["The band edges are HSE06's, by our DFT code, 9.4 eV apart. Aligned by the mean electrostatic potential, HSE06's valence-band top lies 1.09 eV below r²SCAN's, and its conduction-band bottom 0.31 eV above r²SCAN's, whose gap is 7.99 eV with the supercell's settings. Unless it is said below, a deep level stays put while those edges move, so its depth changes by that edge's shift.", "The defect's levels aren't settled, since at a charge of +4 and +3 a run didn't finish or didn't settle.", "The study goes on without counting those runs of the defect, so none of the numbers below is settled. As the Fermi level rises through the gap, the defect's charge goes from +2 to +1, then 0, then −1, then −2. (+2/+1) lies 1.33 eV above the valence-band top and 8.07 eV below the conduction-band bottom. (+1/0) lies 2.82 eV above the valence-band top and 6.58 eV below the conduction-band bottom. (0/−1) lies 7.70 eV above the valence-band top and 1.70 eV below the conduction-band bottom. (−1/−2) lies 7.96 eV above the valence-band top and 1.43 eV below the conduction-band bottom.", "At a charge of 0, it has 8 F at 2.62 to 2.65 Å and 8 H at 3.21 Å, where K had 8 F at 2.74 Å and 8 H at 3.27 Å. At a charge of −1, with one unpaired electron and 67% of the atoms' spin on one Ag, it has 8 F at 2.97 Å, 2 K at 3.34 Å and 8 H at 3.37 Å, where K had 8 F at 2.74 Å, 8 H at 3.27 Å and 2 K at 3.37 Å. At a charge of +1, with one unpaired electron and 61% of the atoms' spin on one Ag, it has 7 F at 2.12 to 2.83 Å and 6 H at 2.82 to 3.26 Å, where K had 8 F at 2.74 Å and 8 H at 3.27 Å (of which 2 H are now 3.48 to 3.69 Å away and 1 F is now 3.22 Å away), and lies 0.4 Å off the site, and 2 F atoms have moved 0.7 Å towards the defect's site. At a charge of +2, with two unpaired electrons and 49% of the atoms' spin on one Ag, it has 6 F at 2.08 to 2.14 Å and 6 H at 2.84 to 3.24 Å, where K had 8 F at 2.74 Å and 8 H at 3.27 Å (of which 2 H are now 3.59 to 3.62 Å away and 2 F are now 3.17 to 3.21 Å away), and lies 0.5 Å off the site, and 2 F atoms have moved 0.9 Å towards the defect's site. At a charge of −2, it has 8 F at 3.23 Å, 6 K at 3.34 to 3.65 Å and 8 H at 3.50 Å, where K had 8 F at 2.74 Å, 8 H at 3.27 Å and 2 K at 3.37 Å.", "Formation energy, not settled: 0.16 eV with the Fermi level in mid-gap (−3.99 eV at the valence-band top and −2.98 eV at the conduction-band bottom), under the conditions of growth that favour the defect most, with chemical potentials, counted from the elements at 0 K, of −0.31 eV for Ag and −4.20 eV for K, in equilibrium with solid KH₂F₃ (structure by analogy) and solid AgF from our own calculations. Where the energy is below zero, the defect would form until it had moved the Fermi level.", "At a charge of +1 the defect can capture an electron from the conduction-band bottom, which frees 6.58 eV. Its luminescence isn't settled, since its levels aren't, so these numbers are only for information. The atoms then move, by 6.3 amu^½ Å in mass-weighted distance, and give 2.37 eV to phonons, so the emission peaks at 4.21 eV. Of that relaxation, 0.76 eV is the correction for the cell's size, mostly for the ions' polarisation beyond it. The motion and its forces are only those within the cell. By the forces that set off that motion, the phonons' mean energy is 106 meV, and so the Huang–Rhys factor is 22. That makes the band 1.18 eV wide at half its height in the cold, and 1.20 eV at 300 K. The two states' parabolas cross 1.9 eV up, which is the classical barrier to capture without light. Any error in HSE06's gap passes into these energies.", "At a charge of +4 and +3 at least one starting structure didn't settle, or rearranged the whole cell, and is left out. Where Ag has a partly filled d or f shell, its levels are less sure, since r²SCAN misplaces such a shell."]}, "run_times": {"this_property": ["Our DFT code, r²SCAN single point (8 atoms, 5×5×5 k-mesh): 5 s on 4 vCPUs (AMD EPYC).", "Our DFT code, HSE06 single point with band energies, 2 runs (8 atoms, 75 k-points): 11 s (bands at 1 k-point) and 13 s (bands at 2 k-points) on 16 vCPUs (AMD EPYC).", "Our DFT code, r²SCAN single point with band energies (8 atoms, 6×6×6 k-mesh, bands at 4 k-points): 6 s on 4 vCPUs (AMD EPYC).", "Our DFT code, r²SCAN DFPT Γ-point phonons, permittivity and Born charges with their ground state (8 atoms, 5×5×5 k-mesh, further k-points of its own for the field's response): 14 s on 16 vCPUs (AMD EPYC).", "pydefect, finite-size charge corrections, 24 runs: 2 to 3 s each on 4 vCPUs (AMD EPYC), summing to 64 s.", "Its runs, timed or not, include those on the perfect crystal, and any on an element, but not those behind its hull of competing phases."]}}